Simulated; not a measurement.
{"material": "GaN with Mg on 16.7% of the cation sites and Zr on 16.7% of the cation sites, as a (0001) film at 0% biaxial strain", "wanted": "its permittivity, stiffness and piezoelectric constants", "series": ["GaN with 8 Mg on cation sites and 8 X on cation sites, in a cell of 48 formula units, as a film at 0% strain: the element X changes", "GaN with n Mg on cation sites and n Zr on cation sites, in a cell of 48 formula units, as a film at 0% strain: the number n changes", "GaN with 8 X on cation sites and 8 Zr on cation sites, in a cell of 48 formula units, as a film at 0% strain: the element X changes", "GaN with 8 Mg on cation sites and 8 Zr on cation sites, in a cell of 48 formula units, as a film: the strain changes"], "method": "Plane-wave PAW DFT in our DFT code, at 0 K, in a neutral periodic cell of 48 formula units, Ga32Mg8Zr8N48, with a smooth cutoff centred at 570 eV (510 in HSE06). Structures were searched with the learned potential PET-MAD, and relaxed on the forces of r²SCAN+rVV10. The cations are in one fixed quasi-random arrangement. The film is a bulk cell with no surfaces, whose plane is held at this strain from the same composition's stress-free wurtzite phase (positive is tensile). Its height is free. Values in r²SCAN, PBEsol and LDA are each relaxed again in that functional, on its own lattice. Gaps are between the last filled and the first empty level on four k-points that include Γ, after a search for lower electronic states, and HSE06's are on the r²SCAN+rVV10 structures. Optical permittivities and Born charges are by perturbation theory, on k-points that our DFT code refines. The ions' harmonic response, the stiffness and the Berry phases are by finite differences on a shifted 2×2×2 k-mesh.", "definitions": "Permittivities are relative and at fixed strain, stiffnesses are at fixed field, and piezoelectric constants are the proper ones. All are those of one domain, with no part from moving walls, hopping defects or a change of phase. Axis 3 is c, from a cation to the anion that it bonds along c, and the tensors are averaged about it. d33f = e33/C33 and e31f = e31 − e33·C13/C33 are a clamped film's, kt² = e33²/(e33² + ε₀·ε33·C33), and the sound speed is the longitudinal one at open circuit. Stiffnesses are the slopes of the stress in the strained state, and C13 is that of σ3. The effective polar frequency is that at which one vibration with all the Born charges' strength would give the ions' part of the permittivity. The shifts are means along axis 3, for a field or a strain along it, and linearity is tested only there. Coordinations are Hoppe's effective ones.", "known_errors": ["Mean errors of r²SCAN+rVV10 against measurements at room temperature, with marks that were set beforehand: undoped wurtzites' stiffness, 5% on 15 values (mark 10%); undoped wurtzites' piezoelectric constants, 17% on 6 values (mark 20%); undoped wurtzites' static permittivity, 8% on 5 values (mark 15%); d33 in wurtzite alloys other than AlScN, 57% on 4 values (mark 30%), which misses; their gain in d33, 37% on 6 changes with doping (mark 50%); wurtzites' optical permittivity, 12% on 11 values (mark 10%) and 37% on 5 changes with doping (mark 50%), which misses.", "For GaN alone, the sizes were off by these amounts: static permittivity +0 to +1% (2 values); stiffness −2 to +5% (5 values); optical permittivity +1% (1 value).", "Most alloys' measured values are films' or resonators', and laboratories differ by up to about half, so that error may not all be the method's. Strained films, GaN's piezoelectric constants and hosts other than AlN, GaN and ZnO weren't checked against measurements.", "Against denser k-meshes, in three alloys, the semilocal permittivities, stiffnesses and e33 moved by 0.2% at most, and the shears' e by under 2%.", "In 8 polar cells VASP, along our DFT code's patterns of shifts, differed on average by 12.6% in the ions' part of ε33, 1.2% in e33 and 0.3% in C33.", "In 12 nitride alloys, the standard deviation between two or three quasi-random arrangements was 0 to 8% in e33, 1 to 12% in d33f and 0 to 5% in ε33."], "phases": {"wurtzite": {"static_permittivity_33": {"r²SCAN+rVV10": 13.51, "r²SCAN": 13.47, "PBEsol": 14.3, "LDA": 14.11}, "static_permittivity_11": {"r²SCAN+rVV10": 10.71, "r²SCAN": 10.77, "PBEsol": 11.37, "LDA": 11.05}, "optical_permittivity_33": {"r²SCAN+rVV10": 5.91, "r²SCAN": 5.89, "PBEsol": 6.49, "LDA": 6.36}, "optical_permittivity_11": {"r²SCAN+rVV10": 5.75, "r²SCAN": 5.72, "PBEsol": 6.28, "LDA": 6.17}, "e33_C_per_m2": {"r²SCAN+rVV10": 1.83, "r²SCAN": 1.71, "PBEsol": 1.79, "LDA": 1.97}, "e31_C_per_m2": {"r²SCAN+rVV10": -0.52, "r²SCAN": -0.49, "PBEsol": -0.51, "LDA": -0.54}, "e15_C_per_m2": {"r²SCAN+rVV10": -0.29, "r²SCAN": -0.26, "PBEsol": -0.29, "LDA": -0.32}, "d33f_pm_per_V": {"r²SCAN+rVV10": 7.48, "r²SCAN": 6.97, "PBEsol": 7.81, "LDA": 8.19}, "e31f_C_per_m2": {"r²SCAN+rVV10": -1.36, "r²SCAN": -1.24, "PBEsol": -1.35, "LDA": -1.49}, "thickness_coupling_kt2_percent": {"r²SCAN+rVV10": 10.3, "r²SCAN": 9.1, "PBEsol": 10.0, "LDA": 11.4}, "C33_GPa": {"r²SCAN+rVV10": 245, "r²SCAN": 245, "PBEsol": 230, "LDA": 241}, "C11_GPa": {"r²SCAN+rVV10": 282, "r²SCAN": 280, "PBEsol": 266, "LDA": 282}, "C12_GPa": {"r²SCAN+rVV10": 133, "r²SCAN": 128, "PBEsol": 126, "LDA": 135}, "C13_GPa": {"r²SCAN+rVV10": 112, "r²SCAN": 108, "PBEsol": 107, "LDA": 115}, "C44_GPa": {"r²SCAN+rVV10": 77, "r²SCAN": 78, "PBEsol": 72, "LDA": 75}, "sound_speed_along_c_km_per_s": {"r²SCAN+rVV10": 7.09, "r²SCAN": 7.07, "PBEsol": 6.86, "LDA": 6.99}, "gap_eV": {"r²SCAN+rVV10": 2.15, "r²SCAN": 2.15, "PBEsol": 1.69, "LDA": 1.84, "HSE06": 2.94}, "lattice_constants_A": {"r²SCAN+rVV10": [3.287, 5.208], "r²SCAN": [3.293, 5.224], "PBEsol": [3.29, 5.216], "LDA": [3.26, 5.166]}, "what_explains_them_in_r²SCAN+rVV10": {"c_over_a": 1.585, "mean_u": 0.3843, "least_and_most_buckling_of_a_column_A": [0.44, 0.69], "volume_per_cation_site_A3": 24.36, "density_g_per_cm3": 5.435, "by_element": {"Ga": {"coordination": 3.9, "bond_A": 1.956, "bader_charge_e": 1.64, "born_charge_11_33_e": [2.7, 2.8], "shift_against_N_pm_per_MV_per_cm": 0.29, "shift_against_N_pm_per_percent_of_strain": 0.89}, "Mg": {"coordination": 4.0, "bond_A": 2.064, "bader_charge_e": 1.7, "born_charge_11_33_e": [1.88, 2.04], "shift_against_N_pm_per_MV_per_cm": 0.31, "shift_against_N_pm_per_percent_of_strain": 1.38}, "Zr": {"coordination": 3.9, "bond_A": 2.064, "bader_charge_e": 2.29, "born_charge_11_33_e": [3.85, 4.26], "shift_against_N_pm_per_MV_per_cm": 0.52, "shift_against_N_pm_per_percent_of_strain": 2.65}, "N": {"coordination": 3.9, "bond_A": 1.988, "bader_charge_e": -1.76, "born_charge_11_33_e": [-2.76, -2.92]}}, "mean_stress_in_the_plane_GPa": 0.0, "effective_polar_frequency_11_33_per_cm": [528, 450], "ions'_part_of_the_permittivity_33": {"linear": 7.6, "between fields of ±1 MV/cm": 7.61}, "with_the_ions_clamped": {"e33_C_per_m2": -0.8, "C33_GPa": 380}, "ions'_part_of_e33_C_per_m2": {"linear": 2.63, "between strains of ±0.5%": 2.63}}}}, "changes": {"from": "GaN with Mg on 16.7% of the cation sites and Zr on 16.7% of the cation sites, stress-free", "the wurtzite phase's static permittivity along c": {"r²SCAN+rVV10": 0.0, "r²SCAN": 0.0, "PBEsol": 0.0, "LDA": 0.0, "methods_agree_on_the_sign": "too close to tell"}, "the wurtzite phase's e33, in C/m²": {"r²SCAN+rVV10": 0.0, "r²SCAN": 0.0, "PBEsol": 0.0, "LDA": 0.0, "methods_agree_on_the_sign": "too close to tell"}, "the wurtzite phase's d33 with its plane clamped, in pm/V": {"r²SCAN+rVV10": 0.0, "r²SCAN": 0.02, "PBEsol": 0.0, "LDA": 0.0, "methods_agree_on_the_sign": "too close to tell"}, "the wurtzite phase's thickness coupling kt², in %": {"r²SCAN+rVV10": 0.0, "r²SCAN": 0.1, "PBEsol": 0.0, "LDA": 0.0, "methods_agree_on_the_sign": "too close to tell"}, "the wurtzite phase's C33, in GPa": {"r²SCAN+rVV10": 0, "r²SCAN": -1, "PBEsol": 0, "LDA": 0, "methods_agree_on_the_sign": "too close to tell"}}, "r²SCAN+rVV10_structure_of_the_wurtzite_phase": {"cell_A": [[9.86, 0.0, 0.0], [0.0, 11.386, 0.0], [0.0, 0.0, 10.417]], "fractional_positions": {"Ga": "0.9934 0.0072 0.9976; 0.1682 0.2413 0.0017; 0.0036 0.1615 0.2503; 0.9947 0.0053 0.5026; 0.1624 0.2483 0.5034; 0.9999 0.1692 0.7497; 0.1692 0.4098 0.7479; 0.9956 0.6718 0.2568; 0.1632 0.9292 0.2515; 0.9972 0.4960 0.5126; 0.9908 0.6676 0.7462; 0.1675 0.9307 0.7504; 0.3291 0.1658 0.2564; 0.5031 0.4046 0.2549; 0.5049 0.2436 0.5086; 0.3372 0.4950 0.0039; 0.5058 0.7547 0.9904; 0.5030 0.9275 0.2554; 0.5109 0.7586 0.5092; 0.4978 0.9153 0.7508; 0.8317 0.2397 0.9953; 0.6668 0.1571 0.2553; 0.6686 0.9973 0.5034; 0.8327 0.2438 0.5056; 0.6678 0.1619 0.7453; 0.8267 0.4115 0.7475; 0.6591 0.5010 0.9920; 0.8342 0.9235 0.2531; 0.6723 0.5001 0.5107; 0.8309 0.7554 0.5062; 0.6690 0.6683 0.7524; 0.8356 0.9220 0.7540", "Mg": "0.1664 0.4080 0.2487; 0.3374 0.0015 0.0002; 0.3375 0.0055 0.4958; 0.3328 0.1615 0.7420; 0.5024 0.4153 0.7453; 0.3401 0.6646 0.7590; 0.6689 0.9941 0.9956; 0.8274 0.7590 0.9950", "Zr": "0.9980 0.4951 0.9868; 0.1566 0.7619 0.9846; 0.1657 0.7585 0.5104; 0.5011 0.2476 0.9927; 0.3334 0.6704 0.2299; 0.3338 0.4941 0.4953; 0.8351 0.4084 0.2511; 0.6707 0.6697 0.2465", "N": "0.9975 0.0016 0.1888; 0.1638 0.2394 0.1880; 0.9969 0.1677 0.4385; 0.1535 0.4156 0.4457; 0.9990 0.0054 0.6884; 0.1565 0.2519 0.6881; 0.9999 0.1723 0.9385; 0.1772 0.4109 0.9414; 0.9971 0.5093 0.1873; 0.1529 0.7589 0.1920; 0.9938 0.6622 0.4468; 0.1532 0.9221 0.4377; 0.9972 0.4983 0.7029; 0.1585 0.7543 0.7094; 0.9912 0.6641 0.9329; 0.1578 0.9316 0.9377; 0.3337 0.0004 0.2037; 0.5029 0.2436 0.1974; 0.3328 0.1827 0.4416; 0.5173 0.4117 0.4420; 0.3338 0.9877 0.6889; 0.5103 0.2446 0.6912; 0.3288 0.1712 0.9412; 0.4975 0.4234 0.9444; 0.3441 0.4924 0.1989; 0.5051 0.7627 0.1860; 0.3405 0.6740 0.4351; 0.5117 0.9131 0.4396; 0.3237 0.4973 0.6865; 0.5096 0.7491 0.6911; 0.3338 0.6638 0.9701; 0.4992 0.9089 0.9351; 0.6687 0.9991 0.1960; 0.8332 0.2380 0.1869; 0.6701 0.1638 0.4423; 0.8345 0.4143 0.4496; 0.6693 0.9972 0.6897; 0.8338 0.2488 0.6908; 0.6742 0.1654 0.9325; 0.8196 0.4083 0.9421; 0.6623 0.4928 0.1870; 0.8405 0.7573 0.1975; 0.6708 0.6650 0.4453; 0.8354 0.9171 0.4425; 0.6764 0.5060 0.6929; 0.8328 0.7538 0.6920; 0.6619 0.6620 0.9435; 0.8442 0.9229 0.9352"}}, "run_times": ["one phase's search with PET-MAD, and its r²SCAN+rVV10 relaxations in our DFT code, 2 runs (96 atoms): 155 to 225 s each on 8 vCPUs (AMD EPYC).", "one phase's r²SCAN+rVV10 relaxations in our DFT code as a clamped film, with starts and steps from PET-MAD (96 atoms): 110 s on 8 vCPUs (AMD EPYC).", "r²SCAN+rVV10 relaxations and responses to fields and strains, for 1 phase, in our DFT code (96 atoms): 126 s on one H100.", "the phases relaxed again in r²SCAN, in our DFT code, with steps from PET-MAD (96 atoms): 207 s on 8 vCPUs (Intel Xeon).", "r²SCAN relaxations and responses to fields and strains, for 1 phase, in our DFT code (96 atoms): 84 s on one H100.", "the phases relaxed again in PBEsol, in our DFT code, with steps from PET-MAD (96 atoms): 86 s on 8 vCPUs (AMD EPYC).", "PBEsol relaxations and responses to fields and strains, for 1 phase, in our DFT code (96 atoms): 77 s on one H100.", "the phases relaxed again in LDA, in our DFT code, with steps from PET-MAD (96 atoms): 71 s on 8 vCPUs (AMD EPYC).", "LDA relaxations and responses to fields and strains, for 1 phase, in our DFT code (96 atoms): 64 s on one H100.", "HSE06 single points in our DFT code, with a search for lower electronic states (96 atoms): 13 s on one H100."]}